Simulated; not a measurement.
{"formula": "K2TbDyTe4", "space_group": "P2/m", "property": "relaxed structure and formation energy", "method": {"name": "r²SCAN+rVV10", "program": "our DFT code"}, "notes": ["A learned potential took the relaxation's first steps, and DFT finished it. No distortion of lower symmetry was looked for, except any that an order of spins or orbitals brings, so the crystal may be unstable against one.", "The values with spin–orbit coupling rest on a further run, with no atom moved. All the others leave it out. In our tests on six compounds, our DFT code and VASP differed by 0.01 eV per atom on average in the coupling's effect on the formation energy.", "The hull is built from a list of measured and predicted phases of these elements, in the same method. Most of those were relaxed by a learned potential and then loosely by DFT, which in a few left the potential's cell as it was.", "A label such as K1 counts that element's sites, in the structure's order.", "The formation energy is relative to bcc K, hcp Tb (taken without spin, though weak 5d moments would lower that metal by about 20 meV per atom in r²SCAN with 4f frozen), hcp Dy (taken without spin, though weak 5d moments would lower that metal by about 20 meV per atom in r²SCAN with 4f frozen) and trigonal Te.", "Our list of phases has no other structure of this formula, so none was compared.", "Tb and Dy are calculated as trivalent, with their 4f electrons held in the core, so those moments and levels are left out. Their PAW files are pslibrary's, regenerated with an added f projector that was set by agreement with VASP.", "Holding 4f in the core leaves false steps in formation energy from one lanthanide to the next. The energy above the hull mostly cancels these steps. A frozen 4f shell overstates the lanthanides' contraction. In our r²SCAN tests against measured cells, insulators' volumes were typically 2% too large with Pr or Nd and 1 to 2% too small with Dy to Tm, against 0.5% too large with Y, La or Lu.", "The gap in r²SCAN+rVV10 is typically 20 to 30% too narrow, by our tests.", "With spin–orbit coupling a gap in r²SCAN+rVV10 is usually too narrow, so it needn't be nearer the real one than the gap without.", "Its values with spin–orbit coupling are our DFT code's without it, plus the changes that VASP finds in r²SCAN, since our DFT code can't add it with our PAW files that hold 4f electrons in the core."], "values": {"formation_energy_eV_per_atom": -1.66, "energy_above_hull_meV_per_atom": 0, "band_gap_eV": 1.54, "gap_is_direct": true, "least_direct_gap_eV": 1.54, "density_g_per_cm3": 5.41, "volume_Å3_per_atom": 34.89, "magnetic_order_without_4f_moments": "none", "formation_energy_with_spin_orbit_eV_per_atom": -1.645, "band_gap_with_spin_orbit_eV": 1.23, "least_direct_gap_with_spin_orbit_eV": 1.23, "dimensions_of_bonding": 3, "is_polar": false, "nearest_neighbours_Å": {"Dy–Te": 3.09, "Tb–Te": 3.1, "K–Te": 3.47}, "neighbours": {"K1": "6 Te at 3.48 Å [KTe₆ octahedron, angles 80 to 100°]", "K2": "6 Te at 3.47 Å [KTe₆ octahedron, angles 80 to 100°]", "Tb": "6 Te at 3.10 Å [TbTe₆ octahedron]", "Dy": "6 Te at 3.09 Å [DyTe₆ octahedron]", "Te1": "1 Dy at 3.09 Å, 2 Tb at 3.10 Å and 3 K (2 at 3.47 and 1 at 3.48 Å)", "Te2": "2 Dy at 3.09 Å, 1 Tb at 3.10 Å and 3 K (1 at 3.47 and 2 at 3.48 Å)"}, "lowest_mixture_of_other_formulas": [{"formula": "KDyTe2", "space_group": "R-3m", "share_of_atoms": 0.5, "formation_energy_eV_per_atom": -1.656, "structure_is_by_analogy": true}, {"formula": "KTbTe2", "space_group": "R-3m", "share_of_atoms": 0.5, "formation_energy_eV_per_atom": -1.663, "structure_is_by_analogy": true}], "energy_above_that_mixture_meV_per_atom": 0}, "structure": {"cell": {"a": 7.725, "b": 4.46, "c": 8.5, "beta": 107.64}, "sites": [["K", "1a", 0, 0, 0], ["K", "1e", 0.5, 0.5, 0], ["Tb", "1f", 0, 0.5, 0.5], ["Dy", "1g", 0.5, 0, 0.5], ["Te", "2m", 0.2383, 0, 0.7121], ["Te", "2n", 0.2638, 0.5, 0.2884]], "relaxed_in": "r²SCAN+rVV10", "before_relaxation": {"source": "a calculated one from the Alexandria database", "space_group": "P2/m", "cell": {"a": 7.799, "b": 4.505, "c": 8.643, "beta": 107.51}, "sites": [["K", "1a", 0, 0, 0], ["K", "1e", 0.5, 0.5, 0], ["Tb", "1f", 0, 0.5, 0.5], ["Dy", "1g", 0.5, 0, 0.5], ["Te", "2m", 0.2372, 0, 0.7091], ["Te", "2n", 0.2647, 0.5, 0.2914]]}}, "notes_on_the_results": {"notes": ["Through its 6 Te, Tb shares edges with 2 Tb and 4 Dy. Through its 6 Te, Dy shares edges with 4 Tb and 2 Dy. That count leaves out K.", "No moments survive from a start with parallel spins.", "The band gap is direct, at Γ. The conduction bands are as low at the zone-boundary point k = (0.5, 0.5, −0.5), to within 0.01 eV. Here k is in the reciprocal axes of the conventional cell.", "In VASP's r²SCAN, the gap with spin–orbit coupling is 1.28 eV, against 1.58 eV without it. Its band edges weren't searched for again with spin–orbit coupling, so its gap with that may be too wide."], "on_the_method": {"known_error": "On compounds with a large volume per atom in our tests, it missed measured formation enthalpies by 0.06 eV per atom and volumes by 1.7% on average. Its competing phases and elements may have used any of our builds. Put on one zero, their energies agreed within 0.13 meV per atom in nine of ten, but about one magnetic run in fifty ended in another state."}}, "run_times": {"relaxation_and_ground_state": ["The learned potential PET-OMat, first guess at the structure, which DFT may not use (8 atoms): 9 s on 4 vCPUs (AMD EPYC).", "Our DFT code, r²SCAN+rVV10 single point, 2 runs (8 atoms): 32 s (140 k-points) and 39 s (32 k-points, spin-polarised) on 4 vCPUs (Intel Xeon).", "Our DFT code, r²SCAN+rVV10 relaxation (8 atoms, 32 k-points, 6 steps): 31 s on 4 vCPUs (Intel Xeon).", "Our DFT code, r²SCAN+rVV10 single point with band energies (8 atoms, 32 k-points, bands at 96 k-points): 11 s on 16 vCPUs (Intel Xeon).", "Our DFT code, r²SCAN+rVV10 single point with band energies (8 atoms, 32 k-points, bands at 21 k-points): 14 s on 4 vCPUs (Intel Xeon)."]}}